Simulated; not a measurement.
{"formula": "SrPt2Sn2", "space_group": "P2_1/m", "property": "Mössbauer parameters", "of": {"nucleus": "119Sn"}, "method": {"name": "r²SCAN", "program": "dft", "known_error": "In our tests its isomer shifts missed 27 measured ones by 0.12 mm/s on average, and its splittings were typically a quarter off, and too large for tin(II)."}, "notes": ["The parameters are for atoms at rest. Velocities are for the γ ray of 23.87 keV. The splitting has the sign of eQVzz, for the excited level's tabulated quadrupole moment Q of −132 mb (Stone, IAEA, INDC(NDS)-0833, 2021). A site's number counts its element's sites in the structure's order.", "The isomer shift is against CaSnO₃ or SnO₂, from the density at the nucleus by a straight line that is fitted to the measured shifts of 27 sites. How well it ranks similar crystals hasn't been tested.", "Spin–orbit coupling is left out, which can move the gradients at and beside Pt and Sn. In our tests it moved some heavy elements' by next to nothing, and Bi's in Bi₂Se₃ by over half."], "structure": {"cell": {"a": 4.792, "b": 4.656, "c": 10.421, "beta": 92.88}, "sites": [["Sr", "2e", 0.2358, 0.25, 0.2462], ["Pt", "2e", 0.2694, 0.25, 0.6279], ["Pt", "2e", 0.8189, 0.25, 0.0032], ["Sn", "2e", 0.3048, 0.25, 0.8844], ["Sn", "2e", 0.7553, 0.25, 0.5031]], "relaxed_in": "r²SCAN", "starting_structure": "a calculated one from the Open Quantum Materials Database"}, "values": {"sites": {"Sn1": {"isomer_shift_mm_per_s": 1.7, "quadrupole_splitting_mm_per_s": -0.41, "Vzz_1e21_V_per_m2": 4.56, "asymmetry": 0.72, "Vzz_axis": "towards a neighbouring Pt"}, "Sn2": {"isomer_shift_mm_per_s": 1.74, "quadrupole_splitting_mm_per_s": 0.84, "Vzz_1e21_V_per_m2": -10.1, "asymmetry": 0.19, "Vzz_axis": "at 60° to its shortest bond (to Pt)"}}, "mean_isomer_shift_mm_per_s": 1.72}, "ground_state": {"method": "r²SCAN", "program": "dft", "energy_above_hull_meV_per_atom": 0, "magnetic_order": "none"}, "notes_on_the_results": {"notes": ["By Löwdin's projections, Sn1's valence shell holds 1.39 s and 2.75 p electrons, of which the p orbital along the axis of Vzz holds 0.89 electrons, and the two across it 0.93 each on average; Sn2's valence shell holds 1.38 s and 2.71 p electrons, of which the p orbital along the axis of Vzz holds 1.02 electrons, and the two across it 0.84 each on average. These counts move charge from anions to cations, so they compare only between sites with like neighbours, and to about 0.03 electron. In our tests an imbalance of under 0.2 electron followed the gradient poorly. In a few test crystals an s electron was worth about +3.6 mm/s of shift, and a p electron −0.4."]}, "run_times": {"this_property": ["r²SCAN single point with electric field gradients, 2 runs (10 atoms): 24 s (858 k-points) and 43 s (1,716 k-points) on 16 vCPUs (AMD EPYC).", "r²SCAN single point (10 atoms, 384 k-points): 16 s on 16 vCPUs (AMD EPYC).", "Together these used 22 vCPU-minutes."]}}